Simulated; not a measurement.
{"formula": "Ba2AgSi", "space_group": "Amm2", "property": "orbital make-up of the electronic states", "method": {"name": "r²SCAN, with Löwdin's projections of the states", "program": "our DFT code", "known_error": "In our tests on 61 crystals, our DFT code and VASP agreed within 0.05 eV on a centre and 1 point on a share nine times in ten, but another choice of orbitals often changes a share by 10 to 60% of itself, and typically moves a centre by 0.1 eV, or by 0.3 for an early metal's d and 0.7 for a metal's p."}, "notes": ["Our DFT code projects the states on free atoms' orbitals, made orthogonal by Löwdin's method, and our own script averages over energy, so counts and shares are approximate.", "A shell's centre is the mean energy of the middle 80% of its filled states, over all its element's atoms, and its marks are the means around their 10% and 90% points. Its count includes its share of the bonds, so a formally empty shell has one too.", "Energies are from the Fermi level, and states are counted down to −12 eV, or −17 for Ba 5p and Si 3p. A shell may have gaps between its marks, so its centre is a mean and needn't be a level. Weight in a distant band can pull a mark far out, and the centre too.", "Densities of states are of both spins, and are converged to about 5%, except beside narrow peaks and in dips. Those at the Fermi level are averaged over about 0.1 eV, so beside a steep edge they take in its tail.", "The rest of the states lies in shells that aren't named, such as most elements' outer s, or in no orbital, as between the atoms. Most metals' empty p shells aren't projected on, so their neighbours' counts and shares take in part of that weight.", "The empty d shell of Ba is projected on for the shares, and not for the counts.", "The d shell of Ba is wide enough to take in part of the neighbours' states, so its weight at the Fermi level can be too high.", "These states are calculated without spin–orbit coupling, which would split Ba 5p."], "caution": "The crystal's structure or ground state is in some doubt; see the notes after the results.", "structure": {"cell": {"a": 4.735, "b": 5.169, "c": 11.169}, "sites": [["Ba", "2a", 0, 0, 0], ["Ba", "2b", 0.5, 0, 0.2961], ["Ag", "2a", 0, 0, 0.688], ["Si", "2b", 0.5, 0, 0.6025]], "relaxed_in": "r²SCAN", "starting_structure": "a calculated one from the Alexandria database"}, "values": {"filled_shells": {"Ba 5p": {"electrons_per_atom": 6.0, "centre_eV": -14.27, "lower_mark_eV": -14.6, "upper_mark_eV": -14.0}, "Ag 4d": {"electrons_per_atom": 9.8, "centre_eV": -5.17, "lower_mark_eV": -5.6, "upper_mark_eV": -4.8}, "Si 3p": {"electrons_per_atom": 4.0, "centre_eV": -1.56, "lower_mark_eV": -4.3, "upper_mark_eV": -0.6}}, "states_at_the_fermi_level_per_eV_per_atom": 0.6, "mean_states_per_eV_per_atom_in_ranges_from_the_fermi_level": {"−1.5 to 0 eV": 0.65, "−0.3 to 0 eV": 0.56, "0 to 0.3 eV": 0.53, "0 to 1.5 eV": 0.82}, "shares_at_the_fermi_level_percent": {"Ba 5d": 64, "Si 3p": 15, "Ag 4d": 2, "the rest": 18}, "states_at_the_fermi_level_per_eV_per_atom_of_its_element": {"Ba 5d": 0.78, "Ag 4d": 0.047, "Si 3p": 0.37}}, "ground_state": {"method": "r²SCAN", "program": "our DFT code", "energy_above_hull_meV_per_atom": 80, "magnetic_order": "ferromagnetic", "kind_of_order_is_decided_in_this_method": false}, "notes_on_the_results": {"notes": ["Within 1.5 eV of the Fermi level the density of states, per eV and atom and averaged over about 0.1 eV, is highest (1.34) at +1.10 eV. Within 1.5 eV of the Fermi level it is lowest (0.33) at −0.45 eV.", "The remaining notes are on the crystal's structure and ground state.", "The magnetic order is undecided, since a rougher run with opposed spins, which are slight within the atomic spheres, ended near or below parallel spins and wasn't followed up. DFT often gives a metal weak moments that the real one lacks, so this one's may not be real."]}, "run_times": {"this_property": ["Our DFT code, r²SCAN single point with density of states, 2 runs (4 atoms, 8×8×8 k-mesh, 14×14×14 k-mesh for the density of states, spin-polarised): 83 s to 2.1 min each on 16 vCPUs (Intel Xeon).", "Of these, the runs added for the analysis of the shells (methods run: r²SCAN) used 22 vCPU-minutes.", "Of these, the runs added for the analysis of the Fermi level (methods run: r²SCAN) used 34 vCPU-minutes.", "A calculation may also rest on runs that weren't added for it."]}}